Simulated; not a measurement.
{"formula": "Ba3Ge6O9N4", "space_group": "P3", "property": "electronic permittivity and Born charges", "method": {"name": "HSE06 perturbation theory, with the ions held, on the structure from r²SCAN", "program": "dft", "known_error": "In our tests of HSE06 on 19 crystals without moments, the electronic permittivity was typically 2% from the measured one, and at worst 35% too low."}, "notes": ["The indices and the reflectance, at normal incidence, hold well below the gap and above the vibrations, and the polarisability is by Clausius and Mossotti's relation. A single permittivity is a mean over directions, and the single index and the reflectance follow from the mean electronic permittivity. The principal indices are listed lowest first, and the birefringence is their spread.", "Tensors have x along a and y in the plane of a and b, and a Born tensor is that of the atom at its site's listed position, with a row for each direction of the field. An element's sites are numbered in the structure's order.", "The structure's stability wasn't tested in HSE06.", "The remaining notes are on the crystal's structure and ground state.", "The gap in r²SCAN is typically 20 to 30% too narrow, by our tests."], "structure": {"cell": {"a": 7.54, "c": 6.974}, "sites": [["Ba", "1a", 0, 0, 0], ["Ba", "1b", "1/3", "2/3", 0.1364], ["Ba", "1c", "2/3", "1/3", 0.1728], ["Ge", "3d", 0.037, 0.7818, 0.4745], ["Ge", "3d", 0.4456, 0.0672, 0.6996], ["O", "3d", 0.0043, 0.3745, 0.9327], ["O", "3d", 0.1165, 0.42, 0.5178], ["O", "3d", 0.2935, 0.2886, 0.2378], ["N", "1a", 0, 0, 0.5334], ["N", "3d", 0.4197, 0.2936, 0.6432]], "relaxed_in": "r²SCAN", "starting_structure": "a guess, made by putting other elements into another crystal's structure, and relaxing or resizing it with learned potentials"}, "values": {"electronic_permittivity": 3.32, "refractive_index": 1.82, "principal_refractive_indices": [1.801, 1.832, 1.832], "birefringence": 0.031, "reflectance_below_the_gap": 0.085, "electronic_polarisability_Å3_per_formula_unit": 35.7, "electronic_permittivity_tensor": [[3.36, 0, 0], [0, 3.36, 0], [0, 0, 3.24]], "born_charges_e": [{"site": "Ba1", "mean": 2.66, "tensor": [[2.59, -0.07, 0], [0.07, 2.59, 0], [0, 0, 2.8]]}, {"site": "Ba2", "mean": 2.8, "tensor": [[2.86, 0.1, 0], [-0.1, 2.86, 0], [0, 0, 2.68]]}, {"site": "Ba3", "mean": 2.69, "tensor": [[2.76, -0.02, 0], [0.02, 2.76, 0], [0, 0, 2.55]]}, {"site": "Ge1", "mean": 3.16, "tensor": [[2.92, -0.06, -0.2], [0.28, 3.7, -0.22], [0.08, -0.01, 2.87]]}, {"site": "Ge2", "mean": 3.11, "tensor": [[3.49, 0.22, 0.18], [-0.12, 2.9, -0.06], [-0.15, -0.28, 2.93]]}, {"site": "O1", "mean": -1.93, "tensor": [[-1.75, 0.01, -0.3], [0.05, -1.71, -0.17], [-0.37, -0.09, -2.32]]}, {"site": "O2", "mean": -1.99, "tensor": [[-2.69, 0.43, 0.79], [0.47, -1.68, -0.05], [0.63, -0.04, -1.6]]}, {"site": "O3", "mean": -1.98, "tensor": [[-1.91, -0.15, 0.11], [-0.19, -1.74, 0.11], [0.14, 0.08, -2.29]]}, {"site": "N1", "mean": -2.31, "tensor": [[-2.67, 0.1, 0], [-0.1, -2.67, 0], [0, 0, -1.58]]}, {"site": "N2", "mean": -2.32, "tensor": [[-2.49, -0.18, -0.64], [-0.15, -2.73, -0.13], [-0.47, -0.07, -1.73]]}]}, "ground_state": {"method": "r²SCAN", "program": "dft", "energy_above_hull_meV_per_atom": 1, "magnetic_order": "none"}, "run_times": {"this_property": ["HSE06 single point (22 atoms, 9 k-points): 12 s on 16 vCPUs (AMD EPYC).", "HSE06 DFPT permittivity and Born charges with their ground state (22 atoms, 9 k-points, further k-points of its own for the field's response): 52 s on 16 vCPUs (AMD EPYC).", "Together these used 17 vCPU-minutes."]}}